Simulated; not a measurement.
{"material": "amorphous SiO₂/largely crystalline HfO₂ with an oxide layer of 75% Sc and 25% P", "family": "dipole layers between amorphous silica and largely crystalline hafnia", "design": {"dopant": "P", "codopant": "Sc", "share": 75}, "added_cations_1e14_per_cm2": {"P": 1.81, "Sc": 5.44}, "method": "Learned potentials made this structure. NEP89 quenched the two films, and PET-MAD relaxed them, and then, with every mass set to 25 u, melted the middle of the stack at 5000 K, held it at 3200 K for 4.5 ps, cooled it to 1400 K in 9 ps and then to 100 K, and relaxed it. r²SCAN at 500 eV (PAW, Γ point, dipole correction) then relaxed it for up to 12 steps, towards 0.12 eV/Å. Atoms tagged 0 stayed where the potentials put them, and those tagged 2 moved as one body. The undoped stacks' and crystalline oxides' values were calculated beforehand in the DFT code, with the same PAW files. A threshold shift is the vacuum step of a blank, which is the same stack with a layer of HfO₂, less this stack's. In trials with P alone, no chain of bonds joined the silica to the hafnia in 3 of 16 cells. The shift of such a cell is that of two separate faces with the oxide between them, and not of a bonded gate stack.", "check_against_measurements": "This method missed its check: for six elements, differences between mean shifts were 0.32 V off, where 0.25 was allowed and predicting no change gives 0.44. That supports a large change's direction, and not its size. The other quantities are unchecked. No measured shift was compared for P. Measured with Sc alone, in other stacks: −0.05 V for a whole film of its oxide, with fixed charge taken out (Adachi et al., ECS Transactions 11(4), 157, 2007).", "limits": "There is no silicon channel, gate metal or fixed charge, and the layer was put at the interface by hand. The potentials have no explicit long-range electrostatics. PET-MAD's energies favour large dipoles more than r²SCAN's do, so it probably exaggerates differences between layers. The slab's free faces can set its gap. The melt's height is fixed by an assumed volume for each oxide, which the added thickness mostly repeats.", "note": "This is one small glass. Its step scatters from glass to glass by 0.6 to 1.2 V, depending on the layer, so only the mean of many is a prediction. A state's shares are as the DFT code divides it among the atoms, and another division would give other shares.", "zero_of_the_shifts": "The blank only adds HfO₂ to HfO₂, which should shift nothing, yet its vacuum step lies 0.26 ± 0.05 V from that of the stack with no layer, for an unknown cause. So the zero of these shifts is unsure by about that much, and those from the blank were mostly more negative than the measured ones. This layer's mean shift is negative from the blank and positive from the stack with no layer, so the calculation doesn't show which way it moves a threshold.", "threshold_shift_of_all_cells_V": {"mean": -0.219, "standard_error": 0.077, "cells": 128, "mean_from_the_stack_with_no_layer": 0.046}, "r2SCAN": {"vacuum_step_hafnia_less_silica_eV": -0.477, "slab_gap_eV": 4.136, "highest_filled_state_shares": {"O": 0.95, "Si": 0.0, "Hf": 0.05, "Sc": 0.0, "P": 0.0}, "lowest_empty_state_shares": {"O": 0.28, "Si": 0.04, "Hf": 0.09, "Sc": 0.58, "P": 0.01}, "threshold_shift_V": -1.107, "largest_force_left_eV_per_angstrom": 0.102, "dopants": {"P": {"effective_coordination_number": 3.97, "oxygen_bond_angstrom": 1.54, "share_of_its_oxygens_on_Si": 0.12, "share_of_its_oxygens_on_Hf": 0.5}, "Sc": {"effective_coordination_number": 4.71, "oxygen_bond_angstrom": 2.063, "share_of_its_oxygens_on_Si": 0.24, "share_of_its_oxygens_on_Hf": 0.72}}, "Si_O_Si_bridges": 43, "oxygens_on_one_Si": 10, "O_O_bonds": 0}, "structure_from_the_learned_potentials": {"cell_angstrom": [10.5, 10.5, 29.0], "elements": "O O Si O O O O Si O O O Si O O O Si O Si Si O O O O O O O Si O Si Si O O O Si O O Si O Si O Si O O O O Si O O Si O Si O O O O Si O O Si O O Si Si O O Si Si O Si Si O O O Hf O Hf O Hf Hf Hf Hf Hf O O O O O Hf O O O O O O O Hf O Hf O Hf O Hf O O Hf O Hf O Hf O O O Hf O O O O Hf O O O O O Hf O Hf Hf O O O Hf O Hf O O O O Hf O Hf O O O O O Sc O P O O O O Sc O P Sc Sc O Sc O O O O Sc O O", "tags": "0111011001111001111101001101100101010000011001100000110001111011000011011112221212222212111212112221222111221211112221221212112112111111222221211111111111111111111111", "positions_angstrom": [[8.967, 6.445, 8.172], [1.545, 9.331, 11.965], [1.359, 3.959, 12.03], [4.956, 6.972, 9.644], [9.405, 0.626, 8.058], [8.238, 5.936, 12.416], [9.116, 4.893, 10.207], [9.169, 3.607, 6.303], [5.308, 5.463, 5.344], [6.137, 2.876, 13.732], [8.63, 8.578, 12.303], [7.722, 7.347, 11.81], [3.657, 7.411, 11.914], [7.286, 8.563, 7.936], [1.901, 3.538, 7.585], [1.944, 10.152, 10.658], [8.681, 0.198, 10.744], [2.04, 4.344, 9.007], [9.685, 10.415, 9.49], [2.728, 9.327, 9.53], [4.008, 9.13, 7.425], [3.634, 4.732, 9.173], [6.119, 5.39, 7.777], [0.86, 5.498, 8.845], [5.136, 9.523, 10.842], [9.99, 0.411, 13.107], [3.455, 10.267, 8.42], [7.726, 3.383, 11.766], [7.051, 10.135, 14.691], [6.698, 5.622, 6.225], [3.082, 10.198, 5.263], [0.661, 0.378, 10.016], [2.336, 0.606, 7.596], [8.741, 10.239, 12.346], [7.866, 4.524, 5.878], [1.739, 2.727, 12.983], [9.377, 0.523, 6.431], [7.292, 7.122, 5.869], [1.704, 3.716, 5.982], [3.676, 7.601, 5.129], [1.979, 0.696, 6.002], [7.335, 0.068, 13.125], [6.092, 7.376, 12.074], [3.804, 6.419, 7.309], [4.608, 0.813, 8.943], [6.985, 2.326, 15.011], [5.594, 1.758, 11.302], [8.884, 2.026, 5.979], [8.414, 7.812, 8.846], [9.402, 3.874, 7.888], [4.685, 5.792, 8.5], [0.396, 0.261, 5.854], [1.647, 3.624, 10.427], [2.186, 5.364, 12.395], [2.661, 4.949, 5.42], [9.754, 5.168, 8.793], [0.123, 4.007, 5.621], [10.279, 4.253, 12.349], [6.169, 3.065, 12.129], [8.426, 9.863, 15.458], [7.714, 7.368, 10.206], [7.172, 8.71, 6.302], [8.826, 4.573, 11.738], [3.112, 0.72, 11.193], [8.358, 9.813, 5.933], [4.127, 9.036, 5.808], [3.829, 6.07, 5.726], [2.122, 2.226, 5.426], [4.93, 7.894, 10.998], [4.698, 0.608, 10.621], [5.762, 9.239, 5.636], [9.654, 8.814, 9.17], [9.154, 3.986, 18.197], [9.802, 0.858, 15.611], [0.698, 2.429, 15.99], [3.84, 9.369, 22.336], [0.339, 5.488, 23.816], [2.088, 1.533, 23.439], [3.877, 8.677, 18.318], [7.336, 4.125, 22.346], [5.762, 5.698, 19.751], [2.089, 6.785, 23.444], [9.079, 5.535, 21.864], [7.341, 7.933, 23.871], [9.076, 0.284, 21.853], [0.338, 7.931, 23.867], [3.821, 9.668, 20.164], [0.338, 4.122, 22.341], [2.09, 9.732, 18.142], [7.621, 6.638, 19.361], [7.313, 9.616, 20.213], [5.591, 8.255, 22.055], [7.569, 1.559, 19.566], [2.087, 5.534, 21.861], [0.048, 6.649, 19.334], [0.552, 8.376, 18.446], [7.336, 2.68, 23.868], [7.338, 9.371, 22.336], [9.085, 3.009, 22.052], [9.09, 5.296, 19.724], [9.088, 8.255, 22.052], [0.337, 9.37, 22.337], [7.333, 0.238, 23.81], [0.34, 4.297, 20.284], [4.3, 5.656, 13.0], [2.442, 7.277, 18.837], [9.084, 1.534, 23.438], [5.587, 3.008, 22.055], [2.122, 0.547, 19.755], [5.59, 5.537, 21.862], [3.829, 1.708, 20.116], [0.67, 7.844, 16.452], [0.402, 2.784, 18.033], [5.383, 6.429, 14.758], [3.84, 0.235, 23.809], [2.09, 3.005, 22.049], [0.339, 2.678, 23.861], [9.131, 0.294, 19.59], [5.586, 0.285, 21.851], [3.839, 7.93, 23.866], [7.27, 4.248, 20.174], [2.089, 8.255, 22.052], [5.474, 4.689, 18.06], [5.59, 6.784, 23.449], [5.61, 9.822, 18.165], [3.773, 3.114, 18.569], [5.586, 1.531, 23.439], [9.136, 9.124, 18.341], [3.818, 4.639, 20.125], [0.33, 0.238, 23.809], [5.663, 0.604, 19.718], [0.262, 1.579, 19.744], [1.889, 5.574, 19.71], [0.439, 9.549, 20.19], [1.914, 4.342, 18.19], [3.843, 3.216, 16.543], [7.335, 5.488, 23.826], [9.087, 6.785, 23.448], [3.835, 2.677, 23.868], [3.838, 4.122, 22.343], [2.085, 0.282, 21.856], [5.5, 2.082, 18.334], [3.838, 5.487, 23.818], [5.206, 7.446, 19.168], [3.748, 4.474, 14.395], [1.636, 0.619, 13.276], [2.364, 8.0, 14.47], [5.642, 7.701, 15.656], [4.345, 8.015, 16.392], [2.945, 1.035, 14.516], [0.072, 7.713, 13.963], [6.299, 0.894, 15.381], [2.55, 2.805, 15.066], [5.258, 4.39, 11.862], [0.953, 8.362, 15.05], [7.193, 3.116, 18.291], [7.156, 8.408, 18.507], [6.774, 3.428, 16.174], [1.639, 7.425, 12.697], [2.23, 1.846, 18.194], [6.018, 8.846, 14.664], [0.828, 9.917, 15.086], [8.559, 2.153, 14.799], [5.119, 4.556, 16.022], [6.774, 7.44, 16.62], [9.496, 1.204, 17.566]]}, "structure_after_r2SCAN": {"cell_angstrom": [10.5, 10.5, 29.0], "elements": "O O Si O O O O Si O O O Si O O O Si O Si Si O O O O O O O Si O Si Si O O O Si O O Si O Si O Si O O O O Si O O Si O Si O O O O Si O O Si O O Si Si O O Si Si O Si Si O O O Hf O Hf O Hf Hf Hf Hf Hf O O O O O Hf O O O O O O O Hf O Hf O Hf O Hf O O Hf O Hf O Hf O O O Hf O O O O Hf O O O O O Hf O Hf Hf O O O Hf O Hf O O O O Hf O Hf O O O O O Sc O P O O O O Sc O P Sc Sc O Sc O O O O Sc O O", "tags": "0111011001111001111101001101100101010000011001100000110001111011000011011112221212222212111212112221222111221211112221221212112112111111222221211111111111111111111111", "positions_angstrom": [[8.967, 6.445, 8.172], [1.516, 9.245, 11.896], [1.3, 3.833, 12.01], [4.963, 6.955, 9.638], [9.405, 0.626, 8.058], [8.213, 5.857, 12.39], [9.126, 4.87, 10.204], [9.169, 3.607, 6.303], [5.308, 5.463, 5.344], [6.136, 2.794, 13.735], [8.704, 8.469, 12.253], [7.725, 7.28, 11.791], [3.647, 7.297, 11.896], [7.286, 8.563, 7.936], [1.901, 3.538, 7.585], [1.917, 10.114, 10.623], [8.655, 0.147, 10.74], [2.03, 4.327, 9.013], [9.671, 10.403, 9.49], [2.685, 9.307, 9.48], [4.008, 9.13, 7.425], [3.619, 4.734, 9.168], [6.119, 5.39, 7.777], [0.86, 5.498, 8.845], [5.073, 9.47, 10.833], [9.933, 0.276, 13.128], [3.455, 10.267, 8.42], [7.668, 3.326, 11.707], [6.962, 9.917, 14.622], [6.698, 5.622, 6.225], [3.082, 10.198, 5.263], [0.637, 0.377, 10.027], [2.336, 0.606, 7.596], [8.704, 10.12, 12.325], [7.866, 4.524, 5.878], [1.698, 2.597, 12.949], [9.377, 0.523, 6.431], [7.292, 7.122, 5.869], [1.704, 3.716, 5.982], [3.676, 7.601, 5.129], [1.979, 0.696, 6.002], [7.255, -0.144, 13.055], [6.116, 7.378, 12.062], [3.804, 6.419, 7.309], [4.608, 0.813, 8.943], [6.956, 2.112, 14.975], [5.573, 1.687, 11.319], [8.884, 2.026, 5.979], [8.414, 7.812, 8.846], [9.402, 3.874, 7.888], [4.685, 5.792, 8.5], [0.396, 0.261, 5.854], [1.607, 3.558, 10.395], [2.111, 5.246, 12.359], [2.661, 4.949, 5.42], [9.754, 5.168, 8.793], [0.123, 4.007, 5.621], [10.218, 4.098, 12.329], [6.134, 2.999, 12.134], [8.331, 9.626, 15.384], [7.717, 7.329, 10.186], [7.172, 8.71, 6.302], [8.789, 4.496, 11.716], [3.08, 0.675, 11.164], [8.358, 9.813, 5.933], [4.127, 9.036, 5.808], [3.829, 6.07, 5.726], [2.122, 2.226, 5.426], [4.922, 7.835, 11.022], [4.672, 0.56, 10.623], [5.762, 9.239, 5.636], [9.665, 8.802, 9.157], [9.166, 3.575, 18.134], [9.751, 0.575, 15.567], [0.662, 2.107, 15.96], [3.866, 8.887, 22.26], [0.364, 5.006, 23.74], [2.113, 1.05, 23.363], [3.899, 8.233, 18.274], [7.362, 3.643, 22.27], [5.785, 5.262, 19.697], [2.114, 6.302, 23.368], [9.104, 5.053, 21.788], [7.366, 7.451, 23.794], [9.102, -0.198, 21.777], [0.364, 7.448, 23.79], [3.845, 9.203, 20.1], [0.364, 3.64, 22.265], [2.117, 9.298, 18.083], [7.638, 6.185, 19.273], [7.339, 9.15, 20.13], [5.617, 7.772, 21.979], [7.584, 1.108, 19.529], [2.113, 5.052, 21.784], [0.084, 6.193, 19.261], [0.585, 7.929, 18.383], [7.361, 2.198, 23.792], [7.363, 8.889, 22.26], [9.11, 2.526, 21.976], [9.114, 4.868, 19.66], [9.113, 7.772, 21.976], [0.363, 8.888, 22.261], [7.358, -0.244, 23.734], [0.37, 3.814, 20.177], [4.174, 5.506, 13.041], [2.469, 6.827, 18.764], [9.11, 1.052, 23.362], [5.612, 2.526, 21.978], [2.144, 0.102, 19.686], [5.615, 5.055, 21.786], [3.857, 1.249, 20.034], [0.74, 7.487, 16.359], [0.411, 2.386, 18.043], [5.439, 6.171, 14.625], [3.865, -0.247, 23.733], [2.115, 2.523, 21.973], [0.364, 2.196, 23.785], [9.145, -0.166, 19.525], [5.611, -0.197, 21.774], [3.864, 7.447, 23.79], [7.293, 3.799, 20.096], [2.114, 7.773, 21.976], [5.442, 4.293, 18.015], [5.615, 6.302, 23.373], [5.627, 9.392, 18.092], [3.806, 2.665, 18.488], [5.612, 1.049, 23.363], [9.172, 8.685, 18.256], [3.834, 4.163, 20.059], [0.356, -0.245, 23.733], [5.687, 0.158, 19.65], [0.277, 1.11, 19.693], [1.92, 5.118, 19.632], [0.461, 9.078, 20.115], [1.942, 3.925, 18.086], [3.907, 2.852, 16.452], [7.361, 5.006, 23.75], [9.113, 6.303, 23.372], [3.861, 2.195, 23.792], [3.864, 3.639, 22.267], [2.111, -0.2, 21.78], [5.537, 1.656, 18.268], [3.864, 5.005, 23.742], [5.247, 7.011, 19.101], [3.615, 4.336, 14.436], [1.577, 0.486, 13.244], [2.373, 7.806, 14.358], [5.656, 7.402, 15.578], [4.346, 7.585, 16.33], [2.882, 0.844, 14.473], [0.089, 7.454, 13.891], [6.207, 0.695, 15.27], [2.491, 2.61, 15.078], [5.18, 4.292, 11.893], [0.965, 8.094, 14.986], [7.238, 2.678, 18.251], [7.18, 7.964, 18.433], [6.778, 3.159, 16.182], [1.605, 7.315, 12.568], [2.236, 1.426, 18.134], [5.94, 8.622, 14.649], [0.775, 9.633, 15.067], [8.518, 1.898, 14.762], [5.114, 4.281, 16.003], [6.808, 7.112, 16.502], [9.462, 0.833, 17.53]]}, "run_times": ["melt and quench of 2 cells with the learned potential PET-MAD, 64 runs (166 atoms): 2,189 to 5,757 s each on 4 vCPUs (AMD EPYC, Intel Xeon).", "r²SCAN relaxation, 128 runs (166 atoms): 149 to 872 s each on 16 vCPUs (AMD EPYC, Intel Xeon).", "HSE06 single point, 4 runs (166 atoms): 520 to 951 s each on 16 vCPUs (AMD EPYC, Intel Xeon)."]}